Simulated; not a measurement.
{"film": "PtSi", "face": "PtSi(011)", "precursor": "Pt(PF3)4", "co_reactants": ["Si2Cl6", "H2"], "about": "A calculated cycle of thermal atomic layer deposition (ALD), in growth on one face of the film itself, so it says nothing of nucleation on another material. Its values are calculated, and use a measurement only where they say so. The precursor and the process may never have been tried, and volatility wasn't calculated. * marks an adsorbed species, (g) a gas and (s) a solid. Formulas show which atoms are joined, and no multiple bonds.", "caveat": "In rev-vdW-DF2's tests of this slab with Cl, CO and an adatom, a finer k-mesh than the energies' moved an energy of adsorption by up to 0.02 eV (1.4%), and more held layers by 0.11 eV (9.7%), where the percentages are of those energies' mean size.", "series": ["Thermal ALD on PtSi(011) with Si2Cl6 and then H2, in which the metal's precursor changes", "Thermal ALD on PtSi(011) from Pt(PF3)4, in which the co-reactant changes", "Thermal ALD from Pt(PF3)4 and Si2Cl6 and then H2, in which the film or its face changes"], "conditions": "Pt(PF3)4 at 10 Pa for 2 s, then Si2Cl6 at 100 Pa for 10 s, then H2 at 100 Pa for 10 s, each followed by 5 s in vacuum.", "method": {"slab": "The slab was cut from the crystal at rev-vdW-DF2's lattice (a = 5.657, b = 3.626, c = 5.967 Å), and is 8.2 Å thick, with its lowest 50% of atoms held and Si outermost. In rev-vdW-DF2 it had the lowest surface energy of 37 endings of 9 low-index faces that aren't polar, each in its smallest cell, at chemical potentials midway between those of the film's equilibria with its two neighbouring solids.", "dft": "Plane-wave PAW DFT in our DFT code. Each adsorbed fragment and each step was calculated alone on a slab about 11 to 14 Å wide. Learned potentials proposed poses and paths, and rev-vdW-DF2 gave the structures and the adsorbates' harmonic vibrations. r²SCAN+rVV10, optB88-vdW and RPBE are single points on those. optB88-vdW is close kin to rev-vdW-DF2, so their agreement shows little. RPBE has no dispersion, and can leave a molecule unbound on those structures, which acts as a false barrier to its landing, so its kinetics means little for bulky precursors.", "network": "The steps were listed by rule: the loss of each ligand, the scissions of small fragments, chosen transfers of H and of ligands, and the ways to volatile products. A step outside that list may be faster. A metal complex or silane that any of our cycles doses is taken only in the pose in which it lands, even where a step makes it on the face. Some have a form that is lower by 0.2 to about 2 eV, so such a step can be far too slow.", "rates": "Harmonic transition-state theory, on the adsorbates' own modes less a saddle's lowest, with those under 50 cm⁻¹ raised to that, and ideal gases with their full entropy. There's no tunnelling, and equivalent paths count once. Diffusion and a molecule's landing in its adsorbed state are assumed to have no barrier. An atom joins or leaves a solid, with no barrier, as a bare adatom. On a flat face a lone one usually lies well above the solid, so the last ligand may leave more easily at a real step or island. A metal atom can also do so with one of the face's O, as at a kink, and in a further run with one halogen. Either can give etching, which may or may not be real. Where DFT's layers of a compound film's own elements, or of Al or Zn, gather into islands, atoms also pass straight between those and the solids, which can speed etching as well as growth, though a step's values are a lone adatom's. Other atoms first have to leave theirs.", "simulation": "Our own mean-field rate equations, with 15 sites a nm² and nothing fitted to measurements, ran from the clean face for up to 100 cycles. Residues can go on building up for thousands, so even a growth that isn't marked as still changing may later fall, or stop. By-products never return, one with a metal, Si or B but no C or H leaves no faster than its vapour pressure in that functional allows (where it isn't also a reactant, and the calculated solids and 100 Pa of O2 can make it up; RPBE's is often many powers of ten above the others', and can give false etching), and the face keeps its structure. In a cycle, residues stay on top and block the face, and a solid that their chemical potentials favour is only noted. The precursor was also run by itself, on the steps that all its cycles on this face share, and once more with its metal's carbides, nitrides, oxides and phosphides free to grow and one atomic layer of the film within reach. Any carbon of its own can also become graphite, with no barrier, in a third such run, and in no other. In those three its own O, and its N except on a nitride, are crowded as its other fragments are. No other solid has a surface of its own, so the model can miss the growth of an oxide that ends a real window. The cycles ended sooner only where they repeated exactly, or were very slow to integrate. Any others are marked as still changing if their deposit varied by over 5% plus 0.005 atoms a nm² in the last 30, unless they swing. A swing's mean can depend on the time steps. The metal and each calculated compound of the film's two elements can grow, with no barrier to nucleation or to mixing, though a bare metal atom reaches a compound only through its pure solid, and one atomic layer of the earlier film can react in each cycle, or in the whole of a reactant's run by itself. Many windows rest on that depth. Pt2Si3 is left out, as it's unstable to PtSi and Si at 300 °C in all four functionals. Si or B that nothing takes up stays adsorbed, so its dose limits itself by assumption. Bare foreign adatoms that are under 1e-20 a site name no solid, unless the face also holds islands of them, or bare carbon chains. A gas whose solids weren't calculated is assumed to have another halide's vapour pressure: PtCl2 takes PtI2's. In rev-vdW-DF2 at 300 °C, 37 pairs of one metal's like chlorides, bromides and iodides, of which at least one was under 100 Pa, differed by a mean 0.8 powers of ten (6% of the free energy of vaporisation), and Mo's and Rh's fluorides by up to 4.", "crowding": "A fragment's binding weakens as in DFT's layers of it, or of one with the same two or more atoms other than H, and steeply beyond the densest, which a small cell can make too sharp for a large ligand. Any other, and NH3, is raised by the layer's spreading pressure times its van der Waals footprint, and if it's volatile by at most its binding. Any attraction in DFT's layers is left out, unless single atoms gather into islands. A gas with a calculated vapour pressure counts as volatile above 1e-4 Pa, a sharp switch that can itself start or stop the growth. Only this cycle's own layers lend their curves, so another cycle on this face may crowd the same fragment differently. A molecule that may lie on top of the layer takes almost no room, so one that evaporates slowly can pile up past a layer. A metal complex's saddle is raised as its reactants are, and any other by the mean of its two sides. There are no hydrogen bonds between unlike species, so NH3 and H2O are hindered too much. In 5678 of our rev-vdW-DF2 calculations of a fragment or a saddle in a layer of another, made after this rule was chosen, the mean rise was 0.52 eV, and 0.80 eV by this rule, whose mean error was 0.50 eV (77% of the rises' mean size). 40% of those layers were of O, CO, Cl or F, and 75% on pure metals. A full layer can jam, since a step's products need their whole size in it, which can give a false lack of growth. Growth can be very sensitive to those sizes: making one residue 7% smaller cut one cycle's a hundredfold, and giving fragments that differ only in H their own sizes, in place of one, moved some onsets by over 200 K, in several functionals alike. The model also assumes that H crowds only H, that bare metal atoms crowd only each other, that a co-reactant's own O, N, halogen, Si, B, Al or Zn species crowd only each other (but for O beside a halide or oxide precursor), and that all the rest crowd each other. In DFT's layers those groups do crowd each other. The assumption stands in for a real layer's defects and for reactions on top of it, so the groups' amounts can add up to more than a real face holds. One further run has a single group."}, "checks_against_measurements": ["This model missed our pass mark against published processes (70% of each outcome right, and temperatures within 50 K, better than guessing their median and 75% in order). So did an earlier version, whose cases guided its changes. It ran at its own doses, on flat faces, and is fitted to no case, but wasn't built blind to any. Growth counted, self-limited or not, at any temperature that the paper tried, unless one foreign solid stayed favoured. The figures are rev-vdW-DF2's. Its new cases are too few for a pass. Of 6 processes that grew the metal, it grew it in 3, but all of those are just old cases with one more dose. In 6 that grew an oxide or a nitride, it grew no metal, but nothing else either. For 7 precursors, its temperatures of decomposition were a mean 219 K from the published ones (42% of the absolute temperature; +162 K with its sign), or 120 K (23%; +40 K) if their carbon can become graphite, against 85 K for guessing their median. Many of the published ones are only upper bounds, and one is disputed. On the old cases, which are no test of the changes, it grew the metal in 19 of the 24 that did (RPBE in 4, and rev-vdW-DF2 in 2 if every adsorbate crowds every other), and wrongly in 3 of the 11 that didn't. It was off by 78 K (16%; +58 K) in 18 lowest reported temperatures of growth, against 47 K for guessing, and by 267 K (50%; +255 K) in 8 of decomposition, or 126 K (24%; +37 K) with graphite, against 86 K. Temperatures outside 50 to 650 °C count as those ends, and without graphite 9 of the 15 precursors didn't decompose below 650 °C. Most of the processes that grew the metal burn the ligands of Ru, Rh or Ir, and none confirms the model's growth from a chloride, or of a silicide or an aluminide.", "Against the tabulated enthalpies of 26 whole reactions of 12 precursors (halides, carbonyls and RuO₄), for each molecule of precursor, the mean absolute error was 1.57 eV (47% of the mean size) in rev-vdW-DF2, 1.59 (47%) in r²SCAN+rVV10, 1.94 (57%) in optB88-vdW and 1.76 (52%) in RPBE. Every one was too far uphill in every method, so the methods' spread doesn't show this error. VASP repeated three of them in all but RPBE, and was a further 0.05 to 0.36 eV uphill (2% to 13% of the error). In rev-vdW-DF2, 93 differences between them of over 0.3 eV (5.1 on average) were 15% off, and 95% had the right sign. So rev-vdW-DF2 missed our pass mark (0.5 eV and 15%). For 3 that burn two precursors' ligands, the mean absolute error was 5.53 eV (8.9% of the mean size) in rev-vdW-DF2, 4.46 (7.1%) in r²SCAN+rVV10, 5.67 (9.1%) in optB88-vdW and 4.88 (7.8%) in RPBE. So rev-vdW-DF2 missed our pass mark (the same).", "Against 15 barriers of small molecules on Ru, Rh, Ir and NiAl, derived from measurements (three are those of functionals that match molecular beams, one of them RPBE), the mean absolute error was 0.41 eV (46% of the mean size) in rev-vdW-DF2, 0.50 (55%) in r²SCAN+rVV10, 0.35 (39%) in optB88-vdW and 0.16 (18%) in RPBE. On average rev-vdW-DF2 put the 7 from the gas 0.56 eV (77%) too low, the 5 splittings on the surface 0.29 eV (31%) too low and the 3 recombinations 0.28 eV (22%) too high. In rev-vdW-DF2, 29 differences between them of over 0.2 eV (0.87 on average) were 58% off, and 86% had the right sign. So rev-vdW-DF2 missed our pass mark (0.2 eV and 25%, with differences under 50% off and 85% right in sign). RPBE met it. Trends between faces are barely tested. No measured case had a halogen, a precursor or a large ligand, or was on Mo or a silicide.", "Against 9 binding energies of H, O and small molecules on Ru, Rh and Ir, derived from measurements, the mean absolute error was 0.33 eV (29% of the mean size) in rev-vdW-DF2, 0.49 (43%) in r²SCAN+rVV10, 0.33 (29%) in optB88-vdW and 0.29 (25%) in RPBE. In rev-vdW-DF2, all of them were too strong. RPBE's error is mostly that of NH₃ and two alkanes, which it binds too weakly or not at all. In rev-vdW-DF2, 7 differences between them of over 0.2 eV (0.61 on average) were 25% off, and 100% had the right sign. So rev-vdW-DF2 missed our pass mark (0.2 eV and 25%, with differences under 50% off and 85% right in sign). Trends between faces are barely tested. No measured case had a halogen, a precursor or a large ligand, or was on Mo or a compound."], "this_network": {"fragments": 57, "steps": {"with a saddle": 65, "with no saddle on their lowest proposed path": 5, "dropped, since a fragment of theirs falls apart by itself": 2}, "layers": 11}, "how_steps_are_given": "Each functional's list is the reaction energy and the barrier (electronic, in eV), and log10 of the rate constant per second at 200, 300 and 400 °C. All are for the bare face, and count from reactants that lie apart, so crowding changes them. A rate is the constant times each reactant's coverage, and a landing's is for one site at its dose's pressure. The bonds and the prefactor are rev-vdW-DF2's, and the prefactor goes with the electronic barrier at 300 °C. The lists of fastest steps rank only scissions, chosen transfers and desorption, and not additions or most other reverse steps, which may be faster.", "cycle": {"simulation": "rev-vdW-DF2's at 225 °C", "outcome": "unlimited growth, off the film's composition, with solid Pt5P2 favoured", "its last cycle's balance for each Pt atom, to two figures, without traces but with side reactions, which an endless supply of gas can make huge": "Pt(PF3)4(g) → Pt(s) + 4 PF3(g)", "route": "One closed route along that cycle's net flows, for one unit of Pt. Others run beside it, so its net reaction needn't be the balance. On balance this route takes up no Si2Cl6 and H2.", "net": {"reaction": "Pt(PF3)4(g) → Pt(s) + 4 PF3(g)", "electronic energy, and free energy at 200, 300 and 400 °C with each gas at 1 bar, in eV": {"rev-vdW-DF2": [1.66, -0.88, -1.35, -1.81], "r²SCAN+rVV10": [2.51, -0.03, -0.5, -0.97], "optB88-vdW": [1.62, -0.92, -1.39, -1.86], "RPBE": [1.5, -1.04, -1.52, -1.98]}, "agreement": "The functionals agree on the sign at 300 °C, where they differ by up to 1.02 eV, or 86% of its mean size.", "by_other_methods": {"about": "Enthalpy at 298 K, partly from measurement. The gases and the solid's free atoms are in each method, in Gaussians, with rev-vdW-DF2's vibrations. The atoms condense by their elements' measured enthalpies of sublimation (CRC Handbook, 2000), and a compound forms from its elements in rev-vdW-DF2. It has no spin–orbit coupling, whose lowering of a heavy atom would put deposition further downhill. No rate or simulation uses it. Against the tabulated enthalpies of 12 reductions of gaseous halides and oxides by H₂, the mean absolute error was 0.46 eV (20% of the mean size) in ωB97M-V, 0.55 (23%) in ωB97M(2) and 0.35 (15%) in CCSD(T). So ωB97M-V missed our pass mark (0.5 eV and 15%). On the 26 reactions by which the slabs' methods were checked, the mean absolute error was 0.72 eV (21% of the mean size) in ωB97M-V, 0.85 (25%) in ωB97M(2) and 0.32 (9.4%) in CCSD(T). On the 3 that burn ligands, the mean absolute error was 1.68 eV (2.7% of the mean size) in ωB97M-V, 1.68 (2.7%) in ωB97M(2) and 0.32 (2.1%) in CCSD(T) (on the 1 that gave a value). No scored case had Rh or Ir.", "enthalpy_at_25_°C_eV": {"CCSD(T)": 1.7, "ωB97M-V": 1.4, "ωB97M(2)": 1.92}}}, "doses": [{"dose": "Pt(PF3)4", "sum": "Pt(PF3)4(g) → Pt(s) + 4 PF3(g)", "steps": [{"step": "Pt(PF3)4(g) → Pt(PF3)4*", "rev-vdW-DF2": [-0.52, 0.0, 3.5, 3.4, 2.9], "r²SCAN+rVV10": [-0.66, 0.0, 3.5, 3.5, 3.5], "optB88-vdW": [-0.73, 0.0, 3.5, 3.5, 3.5], "RPBE": [0.27, 0.27, -4.2, -3.5, -2.9]}, {"step": "Pt(PF3)4* → Pt(PF3)3* + PF3*", "note": "Its top is the highest of several saddles.", "rev-vdW-DF2": [-0.8, 0.45, 7.6, 8.5, 9.0], "r²SCAN+rVV10": [-1.0, 0.34, 8.8, 9.4, 9.9], "optB88-vdW": [-0.74, 0.42, 7.9, 8.7, 9.3], "RPBE": [0.1, 1.14, 0.3, 2.4, 3.9], "bonds_at_the_saddle": "Pt–P 2.44 Å", "log10_prefactor": 12.4}, {"step": "Pt(PF3)3* → Pt(PF3)2* + PF3*", "rev-vdW-DF2": [-0.38, 0.36, 9.7, 10.4, 10.8], "r²SCAN+rVV10": [-0.52, 0.48, 8.4, 9.3, 9.9], "optB88-vdW": [-0.27, 0.34, 9.9, 10.5, 11.0], "RPBE": [-0.21, 0.34, 9.9, 10.5, 11.0], "bonds_at_the_saddle": "Pt–P 2.78 Å", "log10_prefactor": 13.5}, {"step": "Pt(PF3)2* → Pt(PF3)* + PF3*", "rev-vdW-DF2": [0.64, 0.89, 3.6, 5.3, 6.4], "r²SCAN+rVV10": [0.73, 1.08, 1.6, 3.6, 5.0], "optB88-vdW": [0.64, 0.85, 4.0, 5.6, 6.7], "RPBE": [0.62, 0.93, 3.2, 4.9, 6.1], "bonds_at_the_saddle": "Pt–P 3.22 Å", "log10_prefactor": 13.1}, {"step": "Pt(PF3)* → Pt* + PF3*", "rev-vdW-DF2": [1.43, 1.55, -2.6, 0.3, 2.3], "r²SCAN+rVV10": [1.61, 1.87, -6.1, -2.6, -0.2], "optB88-vdW": [1.4, 1.48, -2.0, 0.7, 2.6], "RPBE": [2.0, 2.0, -8.3, -4.5, -1.9], "bonds_at_the_saddle": "Pt–P 3.18 Å", "log10_prefactor": 13.8}, {"step": "PF3* → PF3(g)", "times": "4", "rev-vdW-DF2": [0.45, 0.45, 12.8, 13.1, 13.1], "r²SCAN+rVV10": [0.71, 0.71, 9.9, 11.0, 11.8], "optB88-vdW": [0.45, 0.45, 12.7, 13.1, 13.1], "RPBE": [-0.21, 0.0, 13.0, 13.1, 13.1], "log10_prefactor": 17.0}, {"step": "Pt* → Pt(s)", "reaction_energy_eV": {"rev-vdW-DF2": -0.51, "r²SCAN+rVV10": -0.51, "optB88-vdW": -0.49, "RPBE": -0.42}}]}]}, "competing_reactions": {"fastest_steps_of_each_reactant_and_ligand": {"Pt(PF3)4*": [{"step": "Pt(PF3)4* → Pt(PF3)4(g)", "rev-vdW-DF2": [0.52, 0.52, 12.4, 13.1, 13.1], "r²SCAN+rVV10": [0.66, 0.66, 10.9, 12.0, 12.6], "optB88-vdW": [0.73, 0.73, 10.1, 11.3, 12.1], "RPBE": [-0.27, 0.0, 13.0, 13.1, 13.1], "log10_prefactor": 17.6}, {"step": "Pt(PF3)4* → Pt(PF3)3* + PF3*", "values": "as above"}], "Si2Cl6*": [{"step": "Si2Cl6* → Si2Cl6(g)", "rev-vdW-DF2": [0.51, 0.51, 12.1, 12.9, 13.1], "r²SCAN+rVV10": [0.57, 0.57, 11.5, 12.3, 12.9], "optB88-vdW": [0.67, 0.67, 10.4, 11.4, 12.1], "RPBE": [-0.34, 0.0, 13.0, 13.1, 13.1], "log10_prefactor": 17.3}, {"step": "Si2Cl6* → SiCl2SiCl3* + Cl*", "rev-vdW-DF2": [-1.53, 0.41, 8.0, 8.7, 9.3], "r²SCAN+rVV10": [-1.79, 0.38, 8.3, 9.0, 9.5], "optB88-vdW": [-1.5, 0.46, 7.5, 8.3, 8.9], "RPBE": [-1.31, 0.84, 3.4, 4.9, 6.0], "bonds_at_the_saddle": "Si–Cl 2.21 Å", "log10_prefactor": 12.3}, {"step": "Si2Cl6* → 2 SiCl3*", "note": "Its top is the highest of several saddles.", "rev-vdW-DF2": [-1.73, 0.45, 7.7, 8.5, 9.1], "r²SCAN+rVV10": [-2.02, 0.43, 8.0, 8.7, 9.3], "optB88-vdW": [-1.68, 0.51, 7.0, 8.0, 8.6], "RPBE": [-1.48, 0.94, 2.5, 4.2, 5.4], "bonds_at_the_saddle": "Si–Si 2.40 Å", "log10_prefactor": 12.5}], "H2*": [{"step": "H2* → H2(g)", "rev-vdW-DF2": [0.05, 0.05, 11.8, 11.7, 11.6], "r²SCAN+rVV10": [0.05, 0.05, 11.8, 11.8, 11.7], "optB88-vdW": [0.07, 0.07, 11.6, 11.5, 11.5], "RPBE": [-0.01, 0.0, 12.4, 12.3, 12.1], "log10_prefactor": 12.2}, {"step": "H2* → 2 H*", "rev-vdW-DF2": [-1.23, 0.43, 6.1, 6.7, 7.1], "r²SCAN+rVV10": [-1.59, 0.31, 7.4, 7.8, 8.0], "optB88-vdW": [-1.2, 0.5, 5.3, 6.1, 6.6], "RPBE": [-1.2, 0.5, 5.4, 6.1, 6.6], "bonds_at_the_saddle": "H–H 0.98 Å", "log10_prefactor": 10.5}], "PF3*": [{"step": "PF3* → PF3(g)", "values": "as above"}, {"step": "PF3* → PF2* + F*", "rev-vdW-DF2": [-1.29, 0.72, 6.5, 7.8, 8.7], "r²SCAN+rVV10": [-1.45, 0.92, 4.4, 6.0, 7.2], "optB88-vdW": [-1.25, 0.7, 6.8, 8.0, 8.9], "RPBE": [-1.57, 0.63, 7.5, 8.6, 9.4], "bonds_at_the_saddle": "F–P 1.85 Å", "log10_prefactor": 14.1}]}, "the_precursor_alone": {"about": "One dose and purge of the precursor on the clean face at 400 °C, in rev-vdW-DF2's simulation.", "gases_given_off_less_taken_up_per_nm2": {"PF3(g)": 8.0, "Pt(PF3)4(g)": -2.0}, "left_on_each_nm2": {}, "one_of_its_routes": "5 PtSi(s) + Pt(PF3)4(g) → Pt6Si5(s) + 4 PF3(g)", "steps": [{"step": "Pt(PF3)4(g) → Pt(PF3)4*", "values": "as above"}, {"step": "Pt(PF3)4* → Pt(PF3)3* + PF3*", "values": "as above"}, {"step": "Pt(PF3)3* → Pt(PF3)2* + PF3*", "values": "as above"}, {"step": "Pt(PF3)2* → Pt(PF3)* + PF3*", "values": "as above"}, {"step": "Pt(PF3)* → Pt* + PF3*", "values": "as above"}, {"step": "PF3* → PF3(g)", "times": "4", "values": "as above"}, {"step": "Pt* → Pt(s)", "values": "as above"}, {"step": "6 PtSi(s) → Pt6Si5(s) + Si*", "reaction_energy_eV": {"rev-vdW-DF2": 0.8, "r²SCAN+rVV10": 0.7, "optB88-vdW": 0.73, "RPBE": 0.7}}, {"step": "Pt(s) + Si* → PtSi(s)", "reaction_energy_eV": {"rev-vdW-DF2": -1.54, "r²SCAN+rVV10": -1.6, "optB88-vdW": -1.52, "RPBE": -1.53}}]}, "by_thermodynamics": {"about": "Each reactant's most favourable overall reaction by itself or with the film, whatever its rate, among the calculated solids and this network's gases, by rev-vdW-DF2's free energy at 300 °C.", "Pt(PF3)4": {"reaction": "5 PtSi(s) + Pt(PF3)4(g) → 2 Pt2Si(s) + 2 PtP2(s) + 3 SiF4(g)", "electronic energy, and free energy at 200, 300 and 400 °C with each gas at 1 bar, in eV": {"rev-vdW-DF2": [-10.28, -11.28, -11.47, -11.65], "r²SCAN+rVV10": [-10.92, -11.92, -12.11, -12.29], "optB88-vdW": [-10.7, -11.71, -11.89, -12.07], "RPBE": [-9.52, -10.53, -10.71, -10.89]}, "agreement": "The functionals agree on the sign at 300 °C, where they differ by up to 1.40 eV, or 12% of its mean size."}, "Si2Cl6": {"reaction": "Si2Cl6(g) → 1/2 Si(s) + 3/2 SiCl4(g)", "electronic energy, and free energy at 200, 300 and 400 °C with each gas at 1 bar, in eV": {"rev-vdW-DF2": [-0.11, -0.37, -0.41, -0.46], "r²SCAN+rVV10": [-0.16, -0.42, -0.46, -0.51], "optB88-vdW": [-0.07, -0.33, -0.38, -0.42], "RPBE": [-0.11, -0.38, -0.42, -0.47]}, "agreement": "The functionals agree on the sign at 300 °C, where they differ by up to 0.08 eV, or 19% of its mean size."}, "H2": "none"}, "decomposition_in_the_gas": {"method": "Single points in Gaussian bases in our DFT code, on PBE0-D3(BJ) structures, for the single steps that a search with the learned potential OrbMol-v2 found likeliest. Saddles have transition-state theory's rates, and bonds that break without one a ceiling, from rejoining at every collision. The rates are for 10 Pa of the vapour in 100 Pa of N2, and are forward ones alone, so less is lost where the products rejoin. Surfaces, chains and routes of several steps aren't counted, and can be far faster. Against 5 measured rates of silanes' and aluminium alkyls' eliminations at high pressure, the rates were off by a mean factor of 18.1 in ωB97M-V, 19.8 in PBE0-D3(BJ) and 86.0 in r²SCAN-D4. As free-energy barriers, in ωB97M-V, 8 differences between them of over 0.2 eV (0.68 on average) were 29% off, and 100% had the right sign. So ωB97M-V missed our pass mark (tenfold, with differences under 50% off and 85% right in sign). No transition metal's rate was checked, nor the slowing at low pressure. These rates aren't in the simulation.", "Pt(PF3)4": {"fastest_at_400_°C": "Pt(PF3)4 → Pt(PF3)3 + PF3", "log10 of a ceiling on the calculated channels' forward rate per second at 200, 300 and 400 °C": {"ωB97M-V": [6.3, 6.7, 6.8], "PBE0-D3(BJ)": [6.0, 6.6, 6.7], "r²SCAN-D4": [5.8, 6.5, 6.7], "ωB97M(2)": [6.0, 6.6, 6.7], "CCSD(T)": [6.3, 6.7, 6.8]}}, "Si2Cl6": {"fastest_at_400_°C": "Si2Cl6 → SiCl4 + SiCl2", "log10 of the calculated channels' forward rate per second at 200, 300 and 400 °C": {"ωB97M-V": [-7.2, -3.5, -1.0], "PBE0-D3(BJ)": [-7.7, -3.9, -1.3], "r²SCAN-D4": [-7.7, -4.0, -1.3], "ωB97M(2)": [-8.3, -4.4, -1.7], "CCSD(T)": [-8.8, -4.8, -2.1]}}, "H2": {"fastest_at_400_°C": "H2 → 2 H", "log10 of a ceiling on the calculated channels' forward rate per second at 200, 300 and 400 °C": {"ωB97M-V": [-39.8, -31.6, -25.8], "PBE0-D3(BJ)": [-38.0, -30.1, -24.5], "r²SCAN-D4": [-39.4, -31.3, -25.6], "ωB97M(2)": [-39.8, -31.6, -25.8], "CCSD(T)": [-40.2, -31.9, -26.1]}}}}, "simulated_growth": {"about": "Simulated every 25 °C. Growth is the metal's atoms a nm² in the last cycle, and counts from 0.15. It's unlimited, as in chemical vapour deposition, if it's over 30 or if a dose of the precursor by itself still deposits over a quarter as much after 200 to 1,900 s of it, on the shared steps, which lack any traps or routes that this cycle's add. That deposit may then still be changing, by tenfold or more. What one reactant deposits otherwise is named at about that share, and etching is a net loss of the metal. Such rates assume an endless supply of gas. Self-limited growth needn't be saturated, since the cycle may clear the residues that stop a reactant by itself. A window is where growth is self-limited, the metal's share of the deposit is within 9 at.% of the film's, the precursor doesn't go on depositing with its residues, and no foreign solid is named. One is named only if it's favoured at the end of every dose (in unlimited growth, of the precursor's), among the elements and the incomplete set of compounds, nearly all binary, that were calculated. The face also has to hold over one atom a nm² of each of its foreign elements, even if only in whole ligands, so a solid may be favoured within a window too. Of several, the one that gains most for each of its atoms is named, though another may be more stable. Wherever growth passed those tests as self-limited, up to five cycles were also run with the precursor's dose 100 times as long, and likewise with that of any co-reactant with Al or Zn. The precursor's part of a deposit is its metal, and that co-reactant's is all the rest. Unless that part was then under 4.5 atoms a nm², or under 7.5 times the usual growth, whole runs followed with the dose 10 and 100 times as long, and one that swings gives its mean. A rise from one length to the next is steep if each usual dose's length adds over 0.15 atoms a nm², and over a quarter of the usual growth. Growth doesn't count as self-limited where that part passes 45 atoms a nm² (80 for the precursor on a metal, with a co-reactant of Si or B, or with one of Al or Zn where the precursor alone deposits under 0.15) with or after a steep rise, even if it then levels off. Where the hundredfold dose gave under 45, but over 13.5 and over 22.5 times the usual growth, a dose 1,000 times as long was run too, which counts only if its own rise is steep. All those runs start from the clean face, which a longer dose can poison sooner, so a rise can be missed. The amounts are given up to 400 °C, and not for the further runs. All four functionals put every checked deposition from a halide, a carbonyl or RuO4 too far uphill, by about half of its enthalpy's mean size, so a lack of growth, or etching, may be false even where they agree.", "doubt": "At 500 and 575 °C in rev-vdW-DF2 the deposit's ratio of Si to Pt is over an eighth off 1, so some or all of it is another silicide or the metal, though it counts as PtSi. Any metal from the precursor by itself grows at this compound face's rates, though it would soon cover the face, so such growth may be false. Growth counts as self-limited at 550 to 600 °C in rev-vdW-DF2; 500 to 625 °C in r²SCAN+rVV10; 375 to 650 °C in optB88-vdW, though it's unlimited at a lower temperature. Only thresholds tell the two apart, so it may still rise in step with the dose. Near or below the simulated amounts of Pt*, DFT's layers rebuild the face or react, so their saturation is unsure, and a real face may go on reacting.", "rev-vdW-DF2": {"outcomes": {"50 to 175 °C": "no growth of PtSi", "200 °C": "no growth of PtSi, with solid Pt5P2 favoured", "225 °C": "unlimited growth, off the film's composition, with solid Pt5P2 favoured", "250 to 425 °C": "unlimited growth, off the film's composition", "450 to 475 °C": "unlimited growth, off the film's composition; the precursor by itself deposits more if its residues can form Pt5P2", "500 °C": "unlimited growth", "525 °C": "unlimited growth; the precursor by itself deposits more if its residues can form Pt5P2", "550 °C": "self-limited growth; the precursor by itself deposits more if its residues can form Pt5P2", "575 °C": "self-limited growth", "600 °C": "self-limited growth, off the film's composition", "625 to 650 °C": "growth, off the film's composition; the deposit rises steeply with a longer dose of Pt(PF3)4, to several layers"}, "°C": [100, 150, 200, 250, 300, 350, 400], "Pt in a cycle": [0, 0, 0, 0.55, 0.94, 1.5, 1.9], "Si in a cycle": [0, 0, 0, 0, 0, 0.011, 0.085], "Pt from the precursor alone": [0, 0, 0, 0.24, 0.89, 1.5, 1.6], "at_200_°C_where_the_cycles_give_no_growth": {"left_on_each_nm2": {"Pt*": 5.9, "Cl*": 5.1, "H*": 5.0, "Pt(PF3)*": 1.4}, "most_limiting_step": "Pt(PF3)* → Pt* + PF3*, in the dose and purge of Si2Cl6. Its barrier on the bare face is 1.55 eV. Made ten times faster both ways, it raises the growth a few cycles later from 0.0004 to 0.0026, the most of 4 tried that pile up no residue. Over the last 20 of 200 more cycles the mean growth is 0.28 with that haste, and 0.069 without. It makes a bare adatom, which real growth may not need."}}, "r²SCAN+rVV10": {"°C": [100, 150, 200, 250, 300, 350, 400], "Pt in a cycle": [0, 0, 0, 0.011, 0.36, 3.0, 5.0], "Si in a cycle": [0, 0, 0, 0.011, 0, 0, 0], "Pt from the precursor alone": [0, 0, 0, 0, 0.078, 1.1, 4.9], "still_changing_in_the_last_cycle": "475 to 600 °C", "at_275_°C_where_the_cycles_give_no_growth": {"left_on_each_nm2": {"Cl*": 5.1, "H*": 5.0, "Pt(PF3)*": 4.5}, "most_limiting_step": "Pt(PF3)* → Pt* + PF3*, in the dose and purge of Si2Cl6. Its barrier on the bare face is 1.87 eV. Made ten times faster both ways, it raises the growth a few cycles later from 0.00014 to 0.0013, the most of 5 tried that pile up no residue. Over the last 20 of 200 more cycles the mean growth is 0.61 with that haste, and 0.074 without. It makes a bare adatom, which real growth may not need."}}, "optB88-vdW": {"outcomes": {"50 to 150 °C": "no growth of PtSi", "175 °C": "no growth of PtSi, with solid Pt5P2 favoured", "225 to 325 °C": "unlimited growth, off the film's composition, with solid PtP2 favoured", "350 °C": "unlimited growth, off the film's composition, with solid PtP2 favoured; the precursor by itself deposits more if its residues can form Pt5P2", "375 to 650 °C": "self-limited growth, off the film's composition"}, "°C": [100, 150, 200, 250, 300, 350, 400], "Pt in a cycle": [0, 0.032, 0.28, 2.9, 6.2, 19, 25], "Si in a cycle": [0, 0, 0, 0, 0, 0.0066, 0.043], "Pt from the precursor alone": [0, 0.0061, 0.058, 1.2, 5.9, 9.6, 0.043], "the same if its residues can form solids": [0, 0.0061, 0.058, 1.2, 5.9, 16, 0.033], "atoms a nm² in a cycle with longer doses of Pt(PF3)4": {"375 °C, where a longer dose's amounts are still changing": {"times as long": [1, 10, 100], "Pt": [26, 42, 15], "Si": [0.016, 0.016, 0.016]}, "400 °C, where a longer dose's amounts are still changing": {"times as long": [1, 10, 100], "Pt": [25, 8.3, 8.6], "Si": [0.043, 0.043, 0.044]}}, "still_changing_in_the_last_cycle": "175 and 375 to 575 °C", "earlier_cycles_that_did_grow_where_the_last_doesn't,_if_ten_or_more": {"175 °C": 27}, "at_175_°C_where_the_cycles_give_no_growth": {"left_on_each_nm2": {"Pt*": 13, "H*": 5.1, "Cl*": 5.1, "Pt(PF3)*": 4.5}, "most_limiting_step": "Pt(PF3)* → Pt* + PF3*, in the dose and purge of Si2Cl6. Its barrier on the bare face is 1.48 eV. Made ten times faster both ways, it raises the growth a few cycles later from 0.04 to 0.35, the most of 5 tried that pile up no residue. Over the last 20 of 200 more cycles the mean growth is 0.34 with that haste, and 0.037 without. It makes a bare adatom, which real growth may not need."}}, "RPBE": {"outcomes": {"50 to 650 °C": "no growth of PtSi"}, "°C": [100, 150, 200, 250, 300, 350, 400], "Pt in a cycle": [0, 0, 0, 0, 0, 0, 0], "Si in a cycle": [0, 0, 0, 0, 0, 0, 0], "Pt from the precursor alone": [0, 0, 0, 0, 0, 0, 0], "at_400_°C_where_the_cycles_give_no_growth": {"left_on_each_nm2": {"Si*": 0.11, "H*": 0.1}}}, "rev-vdW-DF2, if every adsorbate crowds every other": {"50 to 500 °C": "no growth of PtSi", "525 to 550 °C": "self-limited growth", "575 to 650 °C": "self-limited growth, off the film's composition"}, "rev-vdW-DF2, if a metal atom can join or leave the film with one halogen, as at a kink": {"50 to 175 °C": "no growth of PtSi", "200 °C": "no growth of PtSi, with solid Pt5P2 favoured", "225 °C": "unlimited growth, off the film's composition, with solid Pt5P2 favoured", "250 to 425 °C": "unlimited growth, off the film's composition", "450 to 475 °C": "unlimited growth, off the film's composition; the precursor by itself deposits more if its residues can form Pt5P2", "500 °C": "unlimited growth", "525 °C": "unlimited growth; the precursor by itself deposits more if its residues can form Pt5P2", "550 °C": "self-limited growth; the precursor by itself deposits more if its residues can form Pt5P2", "575 °C": "self-limited growth", "600 °C": "self-limited growth, off the film's composition", "625 to 650 °C": "growth, off the film's composition; the deposit rises steeply with a longer dose of Pt(PF3)4, to several layers"}}, "one_simulated_cycle": {"about": "Cycle 100 of rev-vdW-DF2's simulation at 225 °C, on each nm². Only the largest amounts are given.", "doses": [{"dose": "Pt(PF3)4", "gases_given_off_less_taken_up": {"PF3(g)": 0.72, "Pt(PF3)4(g)": -0.23, "H2(g)": 0.038}, "left_after_its_purge": {"Pt*": 13, "Cl*": 5.1, "H*": 4.9, "Pt(PF3)*": 1.3}, "change_in_solids": {"Pt(s)": 0.046}}, {"dose": "Si2Cl6", "gases_given_off_less_taken_up": {"PF3(g)": 0.094, "H2(g)": 0.077}, "left_after_its_purge": {"Pt*": 13, "Cl*": 5.1, "H*": 4.8, "Pt(PF3)*": 1.2}, "change_in_solids": {"Pt(s)": 0.094}}, {"dose": "H2", "gases_given_off_less_taken_up": {"H2(g)": -0.12, "PF3(g)": 0.085}, "left_after_its_purge": {"Pt*": 13, "Cl*": 5.1, "H*": 5.0, "Pt(PF3)*": 1.1}, "change_in_solids": {"Pt(s)": 0.085}}]}, "simulated_window_up_to_400_°C": {"rev-vdW-DF2": "none", "r²SCAN+rVV10": "none", "optB88-vdW": "none", "RPBE": "none", "agreement": "No functional has one.", "rev-vdW-DF2, if every adsorbate crowds every other": "none", "rev-vdW-DF2, if a metal atom can join or leave the film with one halogen, as at a kink": "none", "self-limited growth, without the window's other conditions": {"rev-vdW-DF2": "none", "r²SCAN+rVV10": "300 °C", "optB88-vdW": "200 and 375 to 400 °C", "RPBE": "none"}}}